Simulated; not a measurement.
{"formula": "ZrRu5Ga4", "space_group": "P4/mmm", "property": "magnetic moments under pressure", "method": {"name": "r²SCAN, from cells of slightly less and more volume with the shape and atoms relaxed, at 0 K", "program": "dft", "known_error": "In our tests of r²SCAN on three strongly magnetic metals, the net moment's fall with pressure was within 12% of the measured one in two of them, but three times too small in YFe₂, and in 29 crystals whose d ln m/d ln V was 1 or more, another meta-GGA found no magnetic order in half, and typically differed by a factor of two in the rest."}, "caution": "The crystal's structure or ground state is in some doubt; see the notes after the results.", "structure": {"cell": {"a": 3.089, "c": 14.969}, "sites": [["Zr", "1a", 0, 0, 0], ["Ru", "1d", 0.5, 0.5, 0.5], ["Ru", "2h", 0.5, 0.5, 0.1105], ["Ru", "2h", 0.5, 0.5, 0.3048], ["Ga", "2g", 0, 0, 0.2076], ["Ga", "2g", 0, 0, 0.402]], "relaxed_in": "r²SCAN", "starting_structure": "a calculated one from the Alexandria database"}, "values": {"log_moment_slope_with_log_volume": 5.06, "hydrostatic_bulk_modulus_GPa": 213}, "ground_state": {"method": "r²SCAN", "program": "dft", "energy_above_hull_meV_per_atom": 73, "magnetic_order": "ferromagnetic", "kind_of_order_is_decided_in_this_method": false}, "notes_on_the_results": {"notes": ["With 2% less and more volume (steps of 0.02 in ln V), and the shape and atoms relaxed, in the same magnetic order, the pressure changes by +4.45 and −4.06 GPa, which is a bulk modulus of 213 GPa. Each 1% of volume changes a by 0.35% and c by 0.31%.", "The integral of the spin density's size, which is 0.09 μB per atom, changes by −10.64% when squeezed and by +9.61% when stretched, so d ln m/d ln V is 5.06. The net moment changes by −0.082 and +0.073 μB per formula unit.", "The remaining notes are on the crystal's structure and ground state.", "The magnetic order is undecided, since the lowest states are too close to rank with confidence. DFT often gives a metal weak moments that the real one lacks, so this one's may not be real.", "The ground state leaves out spin–orbit coupling, which is strong on Ru, and can change or remove the moments, and with them the order and any gap."]}, "run_times": {"this_property": ["r²SCAN relaxation in a fixed cell, 5 runs (10 atoms, 676 k-points, spin-polarised): from 19 s to 53 s (both of those: 3 steps) on 16 vCPUs, summing to 2.8 min."]}}